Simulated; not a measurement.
{"formula": "Rb2NpCl2F4", "space_group": "C2/m", "property": "band gap", "method": {"name": "HSE06, without phonons or spin–orbit coupling", "program": "dft", "known_error": "We have no test on such magnets, and in our tests on four magnetic dioxides of actinides HSE06 missed the measured gap by 0.3 eV on average."}, "notes": ["The least direct gap is taken within one spin.", "Spin–orbit coupling, which is left out, splits a partly filled f shell, and may change this gap markedly.", "Coordinates of k are in the reciprocal axes of the conventional cell.", "The remaining notes are on the crystal's structure and ground state.", "A partly filled 5f shell has several states in r²SCAN, and a calculation can end in one that is up to 0.1 eV per atom above the lowest, with another gap and another ranking of the magnetic orders. An order of the 5f electrons can distort a crystal far more here than it really does: in our tests it strained a cubic one by 3.5%.", "The ground state's moments on neptunium are the spins alone, without the orbital moments that spin–orbit coupling brings. The real moments on neptunium, and their order, may be quite different, or they may vanish.", "r²SCAN puts the filled 5f levels of neptunium too high and the empty ones too low, so the real gap may be much wider than r²SCAN's, as it was by 1.5 to 2 eV in our tests of three dioxides.", "r²SCAN+rVV10 can choose the wrong magnetic order, or give one to a crystal that really has none."], "caution": "Some of these results are doubtful; see the notes after them.", "structure": {"cell": {"a": 11.629, "b": 6.593, "c": 7.021, "beta": 124.1}, "sites": [["Rb", "4i", 0.2416, 0, 0.6795], ["Np", "2a", 0, 0, 0], ["Cl", "4i", 0.2708, 0, 0.1733], ["F", "8j", 0.0532, 0.2221, 0.2588]], "relaxed_in": "r²SCAN+rVV10", "starting_structure": "a calculated one from the Alexandria database"}, "values": {"band_gap_eV": 4.07, "gap_type": "indirect, but nearly direct", "valence_top_at": "zone-boundary point k = (1, 0, −0.5)", "conduction_bottom_at": "Γ", "least_direct_gap_eV": 4.09, "least_direct_gap_at": "zone-boundary point k = (1, 0, −0.5)", "band_gap_with_spin_orbit_eV": null}, "ground_state": {"method": "r²SCAN+rVV10", "program": "dft", "energy_above_hull_meV_per_atom": 128, "band_gap_eV": 1.63, "band_gap_with_spin_orbit_eV": 1.75, "magnetic_order": "ferromagnetic", "kind_of_order_is_decided_in_this_method": false}, "notes_on_the_results": {"notes": ["Both edges belong to the majority spin.", "HSE06's state is the lower of two that were found with the d or f orbitals filled differently, by 15 meV per atom.", "HSE06 with spin–orbit coupling isn't set up here for magnets. The change that the coupling makes in r²SCAN+rVV10 would leave a gap of 4.18 eV, but what it does to this partly filled shell there needn't hold in HSE06.", "The remaining notes are on the crystal's structure and ground state.", "The crystal's relaxation began in space group I4/mmm with 9 atoms in the primitive cell, and didn't keep that symmetry.", "The magnetic order is undecided, since the lowest states are too close to rank with confidence."]}, "run_times": {"this_property": ["HSE06 single point with band energies, 2 runs (9 atoms, 36 k-points, bands at 3 k-points, spin-polarised): 3.9 to 4.7 min each on 16 vCPUs (Intel Xeon).", "PBEsol+U single point, 3 runs (9 atoms, 16 k-points, spin-polarised): 6 to 27 s each on 4 vCPUs (Intel Xeon), summing to 45 s.", "PBEsol+U search for the lowest filling of the orbitals (9 atoms, 16 k-points, spin-polarised, light settings): 67 s on 4 vCPUs (Intel Xeon).", "Together these used 2.4 vCPU-hours."]}}